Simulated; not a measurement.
{"formula": "MgV5O12", "space_group": "P1", "property": "refractive index and optical absorption", "method": {"name": "r²SCAN+U by independent particles, moved to HSE06's gap, without excitons, local fields, phonons or spin–orbit coupling", "program": "dft", "known_error": "We have no test on magnets, and in our tests on 54 other crystals with direct gaps over 1.2 eV, it missed the refractive index measured below the gap by 3% on average."}, "notes": ["HSE06 can hold up moments and open a false gap in a compound that is really a metal, as many with one d electron or a mixed valence are.", "The onsets share the error of HSE06's gap. In our tests on seven magnetic oxides of Ti or V, HSE06's gap was 0.9 to 2.2 eV wider than the measured one.", "Coordinates of k are in the reciprocal axes of the conventional cell.", "The remaining notes are on the crystal's structure and ground state.", "In our tests on oxides, the gap in r²SCAN with a U missed measured ones by 0.5 eV on average, and was about as often too wide as too narrow.", "r²SCAN+U can choose the wrong magnetic order, or give one to a crystal that really has none."], "caution": "Some of these results are doubtful; see the notes after them.", "values": {"refractive_index_at_long_wavelengths": 2.26, "electronic_permittivity": 5.11, "refractive_index_at_589_nm": 2.48, "refractive_index_at_589_nm_by_polarisation": {"at 23° from b": 2.23, "at 21° from a": 2.6, "at 7° from c": 2.63}, "birefringence_at_long_wavelengths": 0.156, "birefringence_at_589_nm": 0.405, "abbe_number": null, "onset_of_direct_absorption_at_1_per_μm_eV": 1.77, "onset_above_band_gap_eV": 0.07, "onset_of_direct_absorption_at_10_per_μm_eV": 1.9, "direct_absorption_at_589_nm_per_μm": 8.5, "efficiency_of_an_ideal_solar_cell_0.5_μm_thick_by_direct_absorption_percent": 26.3}, "structure": {"cell": {"a": 5.759, "b": 6.67, "c": 6.745, "alpha": 84.28, "beta": 74.38, "gamma": 75.24}, "sites": [["Mg", "1a", 0.0014, 0.0008, -0.0016], ["V", "1a", 0.4837, 0.834, 0.169], ["V", "1a", 0.4938, 0.3068, 0.2851], ["V", "1a", 0.5095, 0.7052, 0.6919], ["V", "1a", 0.9874, 0.1233, 0.4794], ["V", "1a", 0.9986, 0.5306, 0.8773], ["O", "1a", 0.0078, 0.3043, 0.9966], ["O", "1a", 0.1411, 0.9598, 0.2598], ["O", "1a", 0.2046, 0.2917, 0.4307], ["O", "1a", 0.3023, 0.5413, 0.7406], ["O", "1a", 0.4031, 0.8795, 0.8806], ["O", "1a", 0.4737, 0.5435, 0.1648], ["O", "1a", 0.5272, 0.8139, 0.4586], ["O", "1a", 0.6074, 0.1016, 0.1224], ["O", "1a", 0.6916, 0.274, 0.4471], ["O", "1a", 0.8069, 0.5593, 0.7058], ["O", "1a", 0.8736, 0.7256, 0.0451], ["O", "1a", 0.9925, 0.9945, 0.7007]], "relaxed_in": "r²SCAN+U (U = 1 eV on V)", "starting_structure": "a calculated one from the Materials Project"}, "ground_state": {"method": "r²SCAN+U", "program": "dft", "energy_above_hull_meV_per_atom": 39, "magnetic_order": "ferromagnetic", "kind_of_order_is_decided_in_this_method": false}, "notes_on_the_results": {"notes": ["Every transition is moved up by 1.12 eV, which makes the least direct gap 1.77 eV, as in HSE06. The band gap in HSE06 is 1.70 eV, and without phonons nothing is absorbed between the two.", "The transition across r²SCAN+U's least direct gap, at the zone-boundary point k = (0.5, 0, 0.5), is weak: its Kane energy 2|p|²/m is 0.06 eV, as a mean over polarisations. No transition at that point up to 3.0 eV higher has a mean Kane energy of 1 eV.", "Some polarisation reaches 1 per μm at 1.77 eV, and at 1.86 eV all of them do, a spread of 0.09 eV. The first polarisation lies at 32° from b and the last at 5° from c, 88° apart.", "Up to 9 eV, the mean ε₂, smoothed, has peaks of 3.2 at 2.5 eV and 5.5 at 5.5 eV.", "Light of 589 nm lies above the direct gap, so the index there is the real part of a complex one, which we haven't tested and which can change fast with the wavelength. The mean index doesn't rise from 656 nm to 486, where it is 2.76 and 2.20, so it has no Abbe number.", "Sunlight (AM1.5G) offers 22.4 mA/cm² above the band gap of 1.70 eV, of which a film 500 nm thick on a mirror, with no reflection at its front, absorbs 20.3 by direct transitions. With only the radiative loss of a perfect absorber with that gap, a film's efficiency would be 26.3%. That is as uncertain as the absorption near the edge.", "The shift exceeds the gap that it corrects, so the strength of the absorption near the edge is uncertain. Where that absorption is strong, the index is uncertain too, even at long wavelengths. In a magnet one shift for all transitions is crude, and those within an ion's own shell, which colour many such crystals, are missing.", "The remaining notes are on the crystal's structure and ground state.", "The magnetic order is undecided, since the lowest states are too close to rank with confidence.", "The gap depends on the order: in r²SCAN+U and on the same k-points, another state, with opposed spins and no net moment, has a gap that is 0.06 eV wider."]}, "run_times": {"this_property": ["HSE06 single point with band energies (18 atoms, 36 k-points, bands at 3 k-points, spin-polarised): 6.6 min on 16 vCPUs (AMD EPYC).", "r²SCAN+U single point with independent-particle optics, 2 runs (18 atoms, 192 k-points, spin-polarised): 2.2 min (1 k-point for the optics, 49 empty bands) and 14 min (78 empty bands) on 16 vCPUs (AMD EPYC).", "Together these used 6.0 vCPU-hours."]}}